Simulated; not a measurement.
{"formula": "C14H18N4O3", "space_group": "P-1", "property": "refractive index and optical absorption", "method": {"name": "r²SCAN+rVV10 by independent particles, moved to HSE06's gap, without excitons, local fields, phonons or spin–orbit coupling", "program": "dft", "known_error": "In our tests on three crystals of molecules or rare-gas atoms the refractive index was 6 to 9% too high, partly because their relaxed cells are denser than the measured ones."}, "notes": ["Local fields, which are strong in a molecule or a molecular ion, would lower the index most along its bonds, and can halve the birefringence, though they hardly changed a carbonate's.", "The onsets rest on HSE06's gap, which is too narrow in such crystals, and leave out excitons, which lower a real edge and so take back much of that error, or reverse it. In our two tests, that gap lay 0.3 and 0.4 eV above the measured edge of absorption.", "Coordinates of k are in the reciprocal axes of the conventional cell.", "The remaining notes are on the crystal's structure and ground state.", "In a crystal of molecules, the gap in r²SCAN+rVV10 was typically 35 to 45% narrower than by G₀W₀ in our tests."], "structure": {"cell": {"a": 7.758, "b": 10.301, "c": 10.489, "alpha": 105.96, "beta": 103.01, "gamma": 111.53}, "sites": [["C", "2i", 0.0073, 0.3138, 0.1326], ["C", "2i", 0.0683, 0.586, 0.2065], ["C", "2i", 0.1172, 0.4602, 0.1464], ["C", "2i", 0.1591, 0.2215, 0.9966], ["C", "2i", 0.1709, 0.684, 0.364], ["C", "2i", 0.1952, 0.8323, 0.4108], ["C", "2i", 0.2228, 0.6236, 0.4612], ["C", "2i", 0.2688, 0.4797, 0.0887], ["C", "2i", 0.2682, 0.1349, 0.5155], ["C", "2i", 0.2711, 0.9206, 0.5564], ["C", "2i", 0.2947, 0.711, 0.607], ["C", "2i", 0.3179, 0.8594, 0.6549], ["C", "2i", 0.3372, 0.5164, 0.6669], ["C", "2i", 0.4037, 0.9842, 0.135], ["H", "2i", 0.0923, 0.4652, 0.8166], ["H", "2i", 0.1086, 0.7098, 0.8222], ["H", "2i", 0.0898, -0.003, 0.9142], ["H", "2i", 0.0927, 0.6596, 0.1474], ["H", "2i", 0.1111, 0.0776, 0.4465], ["H", "2i", 0.1508, 0.8762, 0.3334], ["H", "2i", 0.2023, 0.5082, 0.4224], ["H", "2i", 0.1866, 0.4289, 0.5959], ["H", "2i", 0.2664, 0.1121, 0.866], ["H", "2i", 0.3101, 0.2514, 0.5812], ["H", "2i", 0.3331, 0.908, 0.183], ["H", "2i", 0.3606, 0.1335, 0.4508], ["H", "2i", 0.3504, 0.0696, 0.1443], ["H", "2i", 0.3686, 0.9199, 0.0235], ["H", "2i", 0.3795, 0.4979, 0.7639], ["H", "2i", 0.4137, 0.7117, 0.1783], ["H", "2i", 0.4428, 0.5127, 0.6137], ["H", "2i", 0.5117, 0.6264, 0.0657], ["O", "2i", 0.3041, 0.0668, 0.6134], ["O", "2i", 0.3462, 0.6629, 0.711], ["O", "2i", 0.3837, 0.9451, 0.7972], ["N", "2i", 0.0282, 0.1937, 0.0632], ["N", "2i", 0.1577, 0.0991, 0.9062], ["N", "2i", 0.2851, 0.3601, 0.0112], ["N", "2i", 0.3992, 0.618, 0.1045]], "relaxed_in": "r²SCAN+rVV10", "starting_structure": "a measured one from the Crystallography Open Database"}, "values": {"refractive_index_at_long_wavelengths": 1.72, "electronic_permittivity": 2.95, "refractive_index_at_589_nm": 1.76, "refractive_index_at_589_nm_by_polarisation": {"at 22° from a": 1.61, "at 6° from c": 1.74, "at 24° from b": 1.91}, "birefringence_at_long_wavelengths": 0.262, "birefringence_at_589_nm": 0.298, "abbe_number": 24, "onset_of_direct_absorption_at_1_per_μm_eV": 4.35, "onset_above_band_gap_eV": 0.03, "onset_of_direct_absorption_at_10_per_μm_eV": 4.46, "direct_absorption_at_589_nm_per_μm": 0, "efficiency_of_an_ideal_solar_cell_0.5_μm_thick_by_direct_absorption_percent": 0.0}, "ground_state": {"method": "r²SCAN+rVV10", "program": "dft", "energy_above_hull_meV_per_atom": 206, "magnetic_order": "none"}, "notes_on_the_results": {"notes": ["Every transition is moved up by 0.85 eV, which makes the least direct gap 4.34 eV, as in HSE06. The band gap in HSE06 is 4.31 eV, and without phonons nothing is absorbed between the two.", "The transition across r²SCAN+rVV10's least direct gap, at the zone-boundary point k = (−0.5, 0.5, 0.5), is forbidden or nearly so: its Kane energy 2|p|²/m is under 0.01 eV. The first transition at that point whose mean Kane energy is 1 eV or more lies 1.08 eV higher.", "Some polarisation reaches 1 per μm at 4.34 eV, and at 4.74 eV all of them do, a spread of 0.40 eV. The first polarisation lies at 31° from b and the last at 23° from a, 88° apart.", "Up to 11 eV, the mean ε₂, smoothed by 0.1 eV, has peaks of 1.4 at 4.8 eV, 5.9 at 5.7 eV, 1.7 at 6.6 eV and 1.1 at 7.4 eV."]}, "run_times": {"this_property": ["HSE06 single point with band energies (78 atoms, 12 k-points, bands at 7 k-points): 49 s on 32 vCPUs (Intel Xeon).", "r²SCAN+rVV10 single point with independent-particle optics (78 atoms, 36 k-points, 289 bands, k·p interpolation between the k-points): 1.8 min on 16 vCPUs (Intel Xeon).", "r²SCAN+rVV10 single point with independent-particle optics (78 atoms, 36 k-points, 1 k-point for the optics, 106 empty bands): 65 s on 16 vCPUs (Intel Xeon).", "Together these used 72 vCPU-minutes."]}}